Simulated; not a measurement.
{"step": "cyclo[C(CH2CH)CHCHCHCH]* + O* → cyclo[C(CH2C)CHCHCHCH]* + OH*", "face": "Ir(100)", "about": "Part of a network of reactions for the thermal atomic layer deposition of Ir on itself. The slab was cut from the crystal at rev-vdW-DF2's lattice (a = 3.859 Å), and is 7.7 Å thick, with its lowest 60% of atoms held. In rev-vdW-DF2 its surface energy is 22% above that of the lowest face that was tried, (111). In rev-vdW-DF2's tests of this slab with Cl, CO and an adatom, a finer k-mesh than the energies' moved an energy of adsorption by up to 0.009 eV (0.5%), a wider cell (where the site was the same) by 0.02 eV (0.9%), and more held layers by 0.06 eV (3.3%), where the percentages are of those energies' mean size. This face is as it was cut. A real clean Ir(100) takes on a denser, nearly hexagonal top layer, which many adsorbates undo, and which wasn't calculated.", "method": "Plane-wave PAW DFT in our DFT code. rev-vdW-DF2 made the structures and vibrations, from starts that learned potentials proposed, and r²SCAN+rVV10, optB88-vdW and RPBE are single points on those structures. optB88-vdW is close kin to rev-vdW-DF2, so their agreement shows little, and RPBE has no dispersion, so it binds large fragments too weakly. A star marks what is adsorbed. Each fragment is alone in its cell on a clean face, where a film that grows is crowded and rough. Energies are electronic, with no zero-point energy unless they say so. The slab is Ir80, with its lowest 48 atoms held, in a cell of 1.19 nm² by 25 Å, with a dipole correction. Its k-mesh is 2×2 shifted for structures and 3×3 shifted for energies, which are extrapolated from a Gaussian smearing of 0.2 eV. Each energy had a search for lower electronic states. rev-vdW-DF2's also tested for a magnet, and the other methods have spin only where it found one. Wavenumbers are with the slab held still, so by the reduced mass the stretch of a bond to one of its atoms is too low, by up to about half where that atom is much the lighter. Reactants and products are each at their lowest found, and apart, from runs that aren't among those timed here. Atoms count as bonded within 1.22 times the sum of their covalent radii plus 0.1 Å, and hollows of different stacking aren't told apart.", "search": "The learned potential PET-MAD began 18 scans and 40 guesses with the bonds half made, and refined the lowest, which it also tried at 24 other places. Another learned potential climbed from 32 copies of the lowest tops. DFT tried 1 of the lowest paths, and a lower one may exist. Moves between sites and conformers are taken to be faster than the step. One calculator jumped between all these structures, which is the likely cause of any warning on its trajectory's energy.", "known_errors": ["Against 15 barriers of small molecules on Ru, Rh, Ir and NiAl, derived from measurements (three are those of functionals that match molecular beams, one of them RPBE), the mean absolute error was 0.41 eV (46% of the mean size) in rev-vdW-DF2, 0.50 (55%) in r²SCAN+rVV10, 0.35 (39%) in optB88-vdW and 0.16 (18%) in RPBE. On average rev-vdW-DF2 put the 7 from the gas 0.56 eV (77%) too low, the 5 splittings on the surface 0.29 eV (31%) too low and the 3 recombinations 0.28 eV (22%) too high. In rev-vdW-DF2, 29 differences between them of over 0.2 eV (0.87 on average) were 58% off, and 86% had the right sign. So rev-vdW-DF2 missed our pass mark (0.2 eV and 25%, with differences under 50% off and 85% right in sign). RPBE met it. Trends between faces are barely tested. No measured case had a halogen, a precursor or a large ligand, or was on Mo or a silicide.", "A random 162 steps were searched again on PET-MAD alone, about three times as hard and from another seed. In rev-vdW-DF2 its top was over 0.1 eV lower (about 14% of a typical barrier) in 24, and that much higher in 11. Only 10 of the lower ones were converged saddles that lead to the products, and those were at most 0.5 eV lower.", "As a test of the program alone, VASP made r²SCAN+rVV10 single points on the same structures for 1099 steps of smaller fragments without spin. Its barriers differed from our DFT code's by a mean 0.004 eV (0.6% of their mean size), and by at most 0.03."], "outcome": "The top is a saddle that was converged on DFT's forces, with a negative curvature along its mode. DFT relaxations from its two sides gave the structures before and after it. Those could stop at 0.05 eV/Å, so either may be a shelf and no true minimum.", "top_above_the_reactants_eV": {"rev-vdW-DF2": 0.46, "r²SCAN+rVV10": 0.49, "optB88-vdW": 0.51, "RPBE": 0.55, "range": "0.09 eV, 18% of their mean size (0.05 eV without RPBE)"}, "reaction_energy_eV": {"rev-vdW-DF2": -0.17, "r²SCAN+rVV10": -0.26, "optB88-vdW": -0.14, "RPBE": -0.17, "range": "0.12 eV, 65% of their mean size (0.12 eV without RPBE)", "signs": "agree"}, "rates": {"about": "By transition-state theory, at kT/h over the highest in free energy of the top and the two sides, with no tunnelling, diffusion or count of equivalent paths. Where two fragments meet, a constant is per site, and is to be multiplied by both coverages. The adsorbate's atoms vibrate harmonically on a rigid slab, with imaginary modes and those under 50 cm⁻¹ raised to that, which understates the entropy of what is loosely bound.", "°C": [200, 300, 400], "forward": {"rev-vdW-DF2_zero_point_change_to_the_top_eV": -0.14, "rev-vdW-DF2_prefactor_over_the_top_at_300_°C_per_s": "4.6e+12", "log10_rate_constant_per_s": {"rev-vdW-DF2": [9.3, 9.9, 10.3], "r²SCAN+rVV10": [8.9, 9.6, 10.1], "optB88-vdW": [8.6, 9.4, 9.9], "RPBE": [8.2, 9.0, 9.6], "range": [1.1, 0.9, 0.7], "range_without_RPBE": [0.7, 0.5, 0.4]}}, "backward": {"rev-vdW-DF2_zero_point_change_to_the_top_eV": -0.15, "rev-vdW-DF2_prefactor_over_the_top_at_300_°C_per_s": "4.0e+12", "log10_rate_constant_per_s": {"rev-vdW-DF2": [7.6, 8.5, 9.1], "r²SCAN+rVV10": [6.2, 7.3, 8.1], "optB88-vdW": [7.3, 8.2, 8.9], "RPBE": [6.5, 7.6, 8.4], "range": [1.4, 1.2, 1.0], "range_without_RPBE": [1.4, 1.2, 1.0]}}}, "in_rev-vdW-DF2": {"apart": {"cyclo[C(CH2CH)CHCHCHCH]*": "C to 2 Ir; C to 1 Ir (×5)", "O*": "O to 2 Ir", "cyclo[C(CH2C)CHCHCHCH]*": "C to 2 Ir; C to 1 Ir (×4)", "OH*": "O to 2 Ir"}, "along_the_path": {"before": {"eV_against_the_top_on_the_structures_mesh": -0.61, "parting_C1–H2_Å": 1.1, "forming_H2–O15_Å": 2.08, "bonded": "C to 2 Ir; C to 1 Ir (×4); O to 2 Ir"}, "top": {"eV_against_the_top_on_the_structures_mesh": 0.0, "parting_C1–H2_Å": 1.37, "forming_H2–O15_Å": 1.27, "bonded": "C to 2 Ir; C to 1 Ir (×4); O to 2 Ir"}, "after": {"eV_against_the_top_on_the_structures_mesh": -0.68, "parting_C1–H2_Å": 2.36, "forming_H2–O15_Å": 0.98, "bonded": "C to 2 Ir; C to 1 Ir (×4); O to 2 Ir"}}, "at_the_top": {"bonds_to_the_slab_Å": {"C1–Ir(s)": [2.01, 2.01], "C7–Ir(s)": [2.16], "C9–Ir(s)": [2.16], "C11–Ir(s)": [2.16], "C13–Ir(s)": [2.16], "O15–Ir(s)": [2.02, 2.02]}, "own_bonds_Å": {"C1–H2": 1.37, "C1–C3": 1.51, "C3–C6": 1.52, "C6–C7": 1.45, "C7–C9": 1.5, "C9–C11": 1.51, "C6–C13": 1.46, "C11–C13": 1.5}, "bader_charge_e": -0.94, "bader_charges_e": {"C1": -0.42, "C3": 0.07, "C6": -0.07, "C7": -0.1, "C9": -0.09, "C11": -0.09, "C13": -0.1, "O15": -0.84}, "work_function_eV": {"clean": 5.81, "with_it": 4.79}, "d_band_centre_of_the_bonded_atoms_when_clean_eV": -2.02, "largest_move_of_a_slab_atom_Å": 0.11, "wavenumbers_cm-1": "1520i 105 152 164 287 324 360 369 414 424 449 483 516 552 593 613 692 741 811 817 839 873 881 902 919 937 1005 1042 1049 1096 1101 1198 1209 1227 1243 1284 1290 1339 1402 2905 2943 3010 3021 3058 3061", "structure_Å": "C1 0.00 0.00 1.51; H2 0.00 -1.34 1.76; C3 0.00 1.01 2.63; H4 -0.90 0.85 3.26; H5 0.89 0.85 3.27; C6 0.00 2.46 2.16; C7 -1.18 3.30 2.10; H8 -2.10 3.02 2.62; C9 -0.75 4.74 2.02; H10 -1.25 5.46 2.68; C11 0.75 4.73 2.02; H12 1.26 5.46 2.68; C13 1.18 3.30 2.10; H14 2.10 3.02 2.62; O15 0.00 -2.60 1.52; Ir(s) -1.40 -0.07 0.07; Ir(s) 1.40 -0.07 0.07; Ir(s) -1.41 2.65 0.05; Ir(s) -1.36 5.33 0.03; Ir(s) 1.36 5.33 0.03; Ir(s) 1.41 2.65 0.05; Ir(s) -1.42 -2.81 0.09; Ir(s) 1.42 -2.81 0.09"}}, "notes_on_the_results": {"doubts": ["The minimum just before the top, with the reactants side by side, lies 0.19 eV below them apart, so the barrier from there is that much higher."]}, "run_times": ["a search for a fragment's poses with the learned potential PET-MAD (94 atoms): 699 s on 16 vCPUs (Intel Xeon).", "a search for a step's saddles with the learned potential PET-MAD (95 atoms): 1,684 s on 16 vCPUs (AMD EPYC).", "rev-vdW-DF2 search for a saddle and its ends in our DFT code, with the learned potential PET-MAD choosing the steps (95 atoms): 804 s on 16 vCPUs (Intel Xeon).", "rev-vdW-DF2 relaxation of a slab in our DFT code (80 atoms): 58 s on 16 vCPUs (Intel Xeon).", "rev-vdW-DF2 single point on a slab in our DFT code, with a search for lower electronic states, 3 runs (80 to 95 atoms): 29 to 641 s each on 16 vCPUs (AMD EPYC).", "r²SCAN+rVV10 single point on a slab in our DFT code, with a search for lower electronic states, 2 runs (80 to 95 atoms): 193 to 441 s each on 16 vCPUs (AMD EPYC, Intel Xeon).", "optB88-vdW single point on a slab in our DFT code, with a search for lower electronic states, 2 runs (80 to 95 atoms): 49 to 135 s each on 16 vCPUs (AMD EPYC).", "RPBE single point on a slab in our DFT code, with a search for lower electronic states, 2 runs (80 to 95 atoms): 49 to 56 s each on 16 vCPUs (AMD EPYC).", "searches for saddles and their ends with a learned potential, and not DFT (95 atoms): 8 s on one shared H100.", "rev-vdW-DF2 force constants of an adsorbate by finite differences in our DFT code, 3 runs (95 atoms): 1,130 to 1,310 s each on 16 vCPUs (AMD EPYC, Intel Xeon)."]}